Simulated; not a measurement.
{"material": "amorphous B₄₂Si₄₀Al₁₁Zn₇ oxide", "nominal_atomic_percent": {"Al": 4.13, "B": 15.76, "O": 62.48, "Si": 15.01, "Zn": 2.63}, "how_its_cells_were_made": "The learned potential PET-MAD-S 1.6 cooled 6 melts of about 100 atoms (starting temperature 3800 to 4300 K) at 110 to 120 K/ps, with its pressure corrected to DFT's, to 45% of their starting temperature, and then to 300 K in a few ps. VASP, in r²SCAN+rVV10 without spin, then relaxed each glass's atoms and volume at 0 K. Springs kept the hot anions from pairing. So fast a quench leaves more disorder than a real glass has, and the composition may really crystallise or unmix.", "caution": "Some of these results are doubtful; see the notes after them.", "cells": 6, "density": {"method": "The volume that VASP's r²SCAN+rVV10 gave after the learned potential's quench.", "known_error": "It was 4% from the measured density (root mean square) in 45 oxide glasses and dense films.", "g_per_cm3": 2.28}, "thermal_conductivity": {"method": "Calculated by the harmonic theory of Allen and Feldman, in r²SCAN+rVV10 without spin, by our plane-wave PAW DFT code. That relaxed each cell's atoms again at its volume, to 0.003 eV/Å, and found its force constants by perturbation theory, at 500 eV and Γ. They were interpolated to 4×4×4 wavevectors, with the long-ranged forces of the Born charges. A mode's diffusivity sums its couplings to the others by the heat flux, and we gave that sum's delta function a Gaussian's standard deviation of 1.6 to 1.7 meV, which is four spacings of the lower half of the modes. The modes have Bose–Einstein statistics, and the structure is frozen at every temperature. Anharmonicity, the long free paths of sound waves, any electrons' heat and a film's interfaces are left out.", "known_error": "It usually reads low, and it failed its check on films. For about 55 bulk oxide glasses at room temperature, it gave a median 0.8 of the measured value, and 0.65 to 1.1 for eight in ten. About a quarter of those were measured as diffusivities, which we multiplied by our own heat capacities. For 19 oxide and nitride films the median was 0.8 too, but that range was 0.5 to 1.6, and it predicted the changes between one laboratory's films no better than assuming none. In–Zn and In–Ga–Zn oxides read 0.45 to 0.75, and no oxide of Hf or Zr could be checked. Other temperatures are nearly unchecked, and the cold values can be much lower still, as Si₃N₄'s was at 100 K.", "numerical_tests": "In tests on three to fourteen oxide cells each, other k-points, a higher cutoff or HSE06 moved the value at 300 K by under 2%. Twice the atoms moved Al₂O₃'s by 2%, and SiO₂'s by −1 ± 8%. VASP's force constants, with our own sum, agreed within 3% in two cells.", "cautions": ["Some of these results are doubtful; see the notes after them."], "at_300_k_w_per_m_k": 0.711, "its_standard_error_over_the_cells": 0.02, "by_cell_at_300_k_w_per_m_k": {"1": 0.655, "2": 0.744, "3": 0.739, "4": 0.662, "5": 0.67, "6": 0.797}, "thermal_diffusivity_at_300_k_mm2_per_s": 0.41, "by_temperature_w_per_m_k": {"100 K": 0.361, "150 K": 0.491, "200 K": 0.586, "250 K": 0.656, "300 K": 0.711, "400 K": 0.789, "500 K": 0.841, "600 K": 0.876}, "notes_on_the_results": {"cautions": ["In cell 2, some interpolated modes away from Γ are imaginary, and are left out."]}}, "minimum_thermal_conductivity": {"method": "Cahill and Pohl's formula, for comparison, with the speeds of sound from Voigt's averages of VASP's r²SCAN+rVV10 elastic constants. For those a learned potential proposed how the ions follow a strain.", "known_error": "For about 75 oxides and nitrides, the value at 300 K was a median 1.0 times the measured one, and 0.7 to 1.6 for eight in ten. Such cells' Young's moduli average about a fifth under the measured ones, so the speeds are probably a tenth low.", "longitudinal_and_transverse_speeds_km_per_s": [4.87, 2.92], "at_300_k_w_per_m_k": 0.94, "at_high_temperature_w_per_m_k": 1.0}, "thermodynamics": {"method": "Our harmonic sums over the same r²SCAN+rVV10 modes of our DFT code, at constant volume.", "known_error": "They weren't checked against measurements. They leave out anharmonicity, expansion, the glass transition and the configurational entropy.", "heat_capacity_j_per_g_k": {"100 K": 0.29, "150 K": 0.435, "200 K": 0.561, "250 K": 0.669, "300 K": 0.761, "400 K": 0.906, "500 K": 1.01, "600 K": 1.08}, "vibrational_entropy_at_300_k_j_per_k_and_mole_of_atoms": 14.4, "zero_point_energy_mev_per_atom": 111.0}, "vibrations": {"method": "Our sums over the same harmonic r²SCAN+rVV10 modes and Allen–Feldman diffusivities of our DFT code, with the cells pooled. A participation ratio is 1 where all atoms share a mode's energy equally.", "known_error": "They weren't checked against measurements. In four cells of various glasses, VASP's wavenumbers agreed within about 5 cm⁻¹ (root mean square). So small a cell describes the lowest band poorly, and overstates a localised mode's participation ratio.", "columns": ["per cent of the modes", "their mean diffusivity in mm²/s", "per cent of the conductivity at 300 K", "their mean participation ratio at Γ", "per cent of the infrared intensity at Γ, by the Born charges of every cell"], "by_wavenumber_per_cm": {"0 to 100": [7.7, 0.667, 21.7, 0.34, 0.1], "100 to 200": [11.7, 0.535, 25.7, 0.39, 0.5], "200 to 300": [10.4, 0.454, 17.8, 0.4, 1.0], "300 to 400": [10.3, 0.387, 13.5, 0.42, 2.4], "400 to 500": [9.3, 0.303, 8.3, 0.39, 5.1], "500 to 600": [6.6, 0.246, 4.0, 0.34, 4.1], "600 to 700": [8.4, 0.227, 3.8, 0.26, 4.9], "700 to 800": [6.3, 0.244, 2.5, 0.28, 4.3], "800 to 900": [4.9, 0.123, 0.8, 0.18, 5.7], "900 to 1000": [3.8, 0.1, 0.4, 0.15, 6.2], "1000 to 1100": [5.5, 0.145, 0.6, 0.14, 16.8], "1100 to 1200": [4.9, 0.16, 0.4, 0.15, 10.8], "1200 to 1300": [2.8, 0.137, 0.1, 0.09, 11.0], "1300 to 1400": [3.4, 0.225, 0.2, 0.11, 13.6], "1400 to 1500": [3.0, 0.284, 0.2, 0.09, 10.6], "1500 to 1600": [1.0, 0.128, 0.0, 0.05, 2.1], "2000 to 2100": [0.1, 0.03, 0.0, 0.02, 0.7]}}, "dielectric_response": {"method": "Perturbation theory in r²SCAN+rVV10 by our DFT code, on a shifted 2×2×2 mesh, with the ions' part from the harmonic modes at Γ. One soft mode can dominate that part in a cell, so these are medians over every cell.", "known_error": "These weren't themselves checked against measurements. In 356 oxide cells both constants were a median 2% above those of a method in VASP, whose static constant erred by about 25% against measured oxides. That one was 1.6 to 1.8 times too high for five of nine films with much La or Zr, and only 0.4 to 0.6 of the four highest measured constants, those of Nb₂O₅, SrTa₂O₆, LaLuO₃ and a bismuth borate.", "electronic_dielectric_constant": 2.22, "static_dielectric_constant": 4.49, "mean_born_charges_e": {"Al": 2.69, "B": 2.21, "O": -1.6, "Si": 3.23, "Zn": 1.95}}, "notes_on_the_results": {"caution": ["In these cells, as last relaxed in r²SCAN+rVV10 by our DFT code, boron has only two neighbours within 2 Å at 2 of 95 sites. The learned potential's fast quench often leaves such atoms, which a real glass needn't have. In r²SCAN+rVV10, cells with them typically have a harmonic mode at 1,800 to 2,100 cm⁻¹, which cells without them lack."]}, "run_times": ["r²SCAN+rVV10 relaxation, perturbation theory with a field and Allen–Feldman sums in our DFT code, 6 runs (99 to 101 atoms): 360 to 455 s each on 16 vCPUs (AMD EPYC)."]}